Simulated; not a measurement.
{"step": "Al(N(CH3)2)(CH3)* → Al(N(CH3)2)* + CH3*", "face": "Mo(110)", "about": "Part of a network of reactions for the thermal atomic layer deposition of Mo on itself. The slab was cut from the crystal at rev-vdW-DF2's lattice (a = 3.149 Å), and is 6.7 Å thick, with its lowest 50% of atoms held. In rev-vdW-DF2's tests of this slab with Cl, CO and an adatom, a finer k-mesh than the energies' moved an energy of adsorption by up to 0.03 eV (1.5%), a wider cell (where the site was the same) by 0.02 eV (0.8%), and more held layers by 0.02 eV (0.9%), where the percentages are of those energies' mean size. ", "method": "Plane-wave PAW DFT in our DFT code. rev-vdW-DF2 made the structures and vibrations, from starts that learned potentials proposed, and r²SCAN+rVV10, optB88-vdW and RPBE are single points on those structures. optB88-vdW is close kin to rev-vdW-DF2, so their agreement shows little, and RPBE has no dispersion, so it binds large fragments too weakly. A star marks what is adsorbed. Each fragment is alone in its cell on a clean face, where a film that grows is crowded and rough. Energies are electronic, with no zero-point energy unless they say so. The slab is Mo64, with its lowest 32 atoms held, in a cell of 1.12 nm² by 25 Å, with a dipole correction. Its k-mesh is 2×2 shifted for structures and 3×3 for energies, which are extrapolated from a Gaussian smearing of 0.2 eV. Each energy had a search for lower electronic states. rev-vdW-DF2's also tested for a magnet, and the other methods have spin only where it found one. Wavenumbers are with the slab held still, so by the reduced mass the stretch of a bond to one of its atoms is too low, by up to about half where that atom is much the lighter. Reactants and products are each at their lowest found, and apart, from runs that aren't among those timed here. Atoms count as bonded within 1.22 times the sum of their covalent radii plus 0.1 Å, and hollows of different stacking aren't told apart.", "search": "The learned potential PET-MAD began 18 scans and 40 guesses with the bonds half made, and refined the lowest, which it also tried at 24 other places. Another learned potential climbed from 32 copies of the lowest tops. DFT tried 4 of the lowest paths, and a lower one may exist. Moves between sites and conformers are taken to be faster than the step. One calculator jumped between all these structures, which is the likely cause of any warning on its trajectory's energy.", "known_errors": ["Against 15 barriers of small molecules on Ru, Rh, Ir and NiAl, derived from measurements (three are those of functionals that match molecular beams, one of them RPBE), the mean absolute error was 0.41 eV (46% of the mean size) in rev-vdW-DF2, 0.50 (55%) in r²SCAN+rVV10, 0.35 (39%) in optB88-vdW and 0.16 (18%) in RPBE. On average rev-vdW-DF2 put the 7 from the gas 0.56 eV (77%) too low, the 5 splittings on the surface 0.29 eV (31%) too low and the 3 recombinations 0.28 eV (22%) too high. In rev-vdW-DF2, 29 differences between them of over 0.2 eV (0.87 on average) were 58% off, and 86% had the right sign. So rev-vdW-DF2 missed our pass mark (0.2 eV and 25%, with differences under 50% off and 85% right in sign). RPBE met it. Trends between faces are barely tested. No measured case had a halogen, a precursor or a large ligand, or was on Mo or a silicide.", "In all 26 whole reactions that were checked against tabulated enthalpies (of metal halides, carbonyls and RuO₄), all four methods put the way from the gaseous precursor to the film too far uphill, by a mean 1.6 to 1.9 eV a molecule (47% to 57% of the mean size). Their spread doesn't show this error, and how it's shared among the steps is unknown.", "A random 162 steps were searched again on PET-MAD alone, about three times as hard and from another seed. In rev-vdW-DF2 its top was over 0.1 eV lower (about 14% of a typical barrier) in 24, and that much higher in 11. Only 10 of the lower ones were converged saddles that lead to the products, and those were at most 0.5 eV lower.", "As a test of the program alone, VASP made r²SCAN+rVV10 single points on the same structures for 1099 steps of smaller fragments without spin. Its barriers differed from our DFT code's by a mean 0.004 eV (0.6% of their mean size), and by at most 0.03."], "outcome": "The top is a saddle that was converged on DFT's forces, with a negative curvature along its mode. DFT relaxations from its two sides gave the structures before and after it. Those could stop at 0.05 eV/Å, so either may be a shelf and no true minimum.", "top_above_the_reactants_eV": {"rev-vdW-DF2": 0.54, "r²SCAN+rVV10": 0.55, "optB88-vdW": 0.59, "RPBE": 0.85, "range": "0.31 eV, 49% of their mean size (0.05 eV without RPBE)"}, "reaction_energy_eV": {"rev-vdW-DF2": -0.2, "r²SCAN+rVV10": -0.22, "optB88-vdW": -0.09, "RPBE": 0.14, "range": "0.36 eV, 222% of their mean size (0.13 eV without RPBE)", "signs": "differ, but only by RPBE's"}, "rates": {"about": "By transition-state theory, at kT/h over the highest in free energy of the top and the two sides, with no tunnelling, diffusion or count of equivalent paths. Where two fragments meet, a constant is per site, and is to be multiplied by both coverages. The adsorbate's atoms vibrate harmonically on a rigid slab, with imaginary modes and those under 50 cm⁻¹ raised to that, which understates the entropy of what is loosely bound.", "°C": [200, 300, 400], "forward": {"rev-vdW-DF2_zero_point_change_to_the_top_eV": -0.02, "rev-vdW-DF2_prefactor_over_the_top_at_300_°C_per_s": "1.2e+11", "log10_rate_constant_per_s": {"rev-vdW-DF2": [5.6, 6.6, 7.2], "r²SCAN+rVV10": [5.5, 6.5, 7.1], "optB88-vdW": [5.1, 6.1, 6.8], "RPBE": [2.3, 3.8, 4.8], "range": [3.3, 2.8, 2.4], "range_without_RPBE": [0.5, 0.5, 0.4]}}, "backward": {"rev-vdW-DF2_zero_point_change_to_the_top_eV": 0.01, "rev-vdW-DF2_prefactor_over_the_top_at_300_°C_per_s": "2.9e+12", "log10_rate_constant_per_s": {"rev-vdW-DF2": [4.5, 5.9, 6.9], "r²SCAN+rVV10": [4.2, 5.6, 6.6], "optB88-vdW": [5.1, 6.4, 7.3], "RPBE": [4.8, 6.1, 7.1], "range": [0.9, 0.8, 0.7], "range_without_RPBE": [0.9, 0.8, 0.7]}}}, "in_rev-vdW-DF2": {"apart": {"Al(N(CH3)2)(CH3)*": "Al to 4 Mo; N to 1 Mo", "Al(N(CH3)2)*": "Al to 4 Mo; N to 1 Mo", "CH3*": "C to 3 Mo"}, "along_the_path": {"before": {"eV_against_the_top_on_the_structures_mesh": -0.07, "parting_Al1–C2_Å": 2.1, "bonded": "Al to 3 Mo; C to 1 Mo; N to 1 Mo"}, "top": {"eV_against_the_top_on_the_structures_mesh": 0.0, "parting_Al1–C2_Å": 2.4, "bonded": "Al to 3 Mo; C to 1 Mo; N to 1 Mo"}, "after": {"eV_against_the_top_on_the_structures_mesh": -0.68, "parting_Al1–C2_Å": 3.91, "bonded": "Al to 4 Mo; C to 3 Mo; H to 1 Mo; N to 1 Mo"}}, "at_the_top": {"bonds_to_the_slab_Å": {"Al1–Mo(s)": [2.57, 2.64, 2.75], "C2–Mo(s)": [2.34], "N10–Mo(s)": [2.34]}, "own_bonds_Å": {"Al1–C2": 2.4, "Al1–N10": 1.91, "C6–N10": 1.47, "N10–C11": 1.48}, "bader_charge_e": -0.17, "bader_charges_e": {"Al1": 1.19, "C2": -0.51, "C6": 0.3, "N10": -1.33, "C11": 0.3}, "work_function_eV": {"clean": 4.84, "with_it": 4.0}, "d_band_centre_of_the_bonded_atoms_when_clean_eV": -0.21, "largest_move_of_a_slab_atom_Å": 0.13, "wavenumbers_cm-1": "145i 66 98 116 165 181 184 256 268 282 288 303 355 362 403 538 564 604 904 1008 1065 1096 1116 1195 1220 1345 1356 1370 1398 1404 1416 1429 1439 2662 2749 2852 2860 2891 2910 2915 2934 2972", "structure_Å": "Al1 0.00 0.00 2.07; C2 -2.11 1.14 2.23; H3 -1.69 0.68 3.18; H4 -3.18 0.83 2.33; H5 -2.06 2.22 2.46; C6 -1.88 -2.09 3.01; H7 -1.92 -1.86 4.09; H8 -2.67 -1.50 2.50; H9 -2.12 -3.16 2.88; N10 -0.55 -1.79 2.45; C11 0.44 -2.64 3.14; H12 0.36 -2.52 4.24; H13 0.27 -3.71 2.90; H14 1.46 -2.38 2.83; Mo(s) -1.45 0.78 0.01; Mo(s) -0.50 -1.87 0.12; Mo(s) 1.35 0.77 0.03"}}, "run_times": ["a search for a fragment's poses with the learned potential PET-MAD (78 atoms): 406 s on 16 vCPUs (Intel Xeon).", "a search for a step's saddles with the learned potential PET-MAD (78 atoms): 833 s on 16 vCPUs (AMD EPYC).", "rev-vdW-DF2 search for a saddle and its ends in our DFT code, with the learned potential PET-MAD choosing the steps, 2 runs (78 atoms): 359 to 583 s each on 16 vCPUs (AMD EPYC).", "rev-vdW-DF2 relaxation of a slab in our DFT code (64 atoms): 29 s on 16 vCPUs (AMD EPYC).", "rev-vdW-DF2 single point on a slab in our DFT code, with a search for lower electronic states, 3 runs (64 to 78 atoms): 20 to 281 s each on 16 vCPUs (AMD EPYC).", "r²SCAN+rVV10 single point on a slab in our DFT code, with a search for lower electronic states, 2 runs (64 to 78 atoms): 166 to 266 s each on 16 vCPUs (AMD EPYC, Intel Xeon).", "optB88-vdW single point on a slab in our DFT code, with a search for lower electronic states, 2 runs (64 to 78 atoms): 41 to 46 s each on 16 vCPUs (AMD EPYC).", "RPBE single point on a slab in our DFT code, with a search for lower electronic states, 2 runs (64 to 78 atoms): 41 to 45 s each on 16 vCPUs (AMD EPYC).", "searches for saddles and their ends with a learned potential, and not DFT (78 atoms): 27 s on one shared H100.", "rev-vdW-DF2 force constants of an adsorbate by finite differences in our DFT code, 3 runs (78 atoms): 341 to 615 s each on 16 vCPUs (AMD EPYC, Intel Xeon)."]}